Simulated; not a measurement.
{"series": "Exchange of hydroxide, oxide or water for L, with a charge of 0, to give Mo(VI) with 3 × L, at a net charge of 0", "what_changes": "the ligand L", "about": "These values are gathered from the members' own records, and the series may have further members that aren't given here. A pair of members is compared in the methods that have both. The methods disagree on it if two put it in opposite orders, each by more than any stated margin, and it's otherwise too close to tell if one is within that margin. Signs are counted likewise. A percentage is null where the mean size is within the margin. Agreement between methods doesn't show that they're right.", "quantities": [{"quantity": "log₁₀ K of exchange, with 12 outer waters", "methods_and_checks": ["Single points in def2-TZVPD and SMD water, with any CCSD(T) in a local approximation (DLPNO) and near its basis limit, on B3LYP-D4's structures and vibrations of the lowest forms that a learned potential proposed, at 25 °C. Any CCSD(T) has ωB97M-V's outer waters. All methods share their arrangements, which scatter by about 6 kJ/mol a solute, so small differences between members may be chance. We found too few measured constants of this sort to check it. As a rough guide, this is the check of our binding constants. Against 553 binding constants that were measured, or follow from measured constants, ωB97M-V's values with 12 outer waters were 2.5 powers of ten off on average (50% of their mean size), with a mean error of +1.8.", {"for": ["fluoride, as HF", "peroxide, as H₂O₂"], "about": "The local approximation can err more for a metal's oxo ions than for other species. On seven such reactions it was within 0.04 eV of canonical CCSD(T) for four, and off by 1.0, 2.2 and 2.3 powers of ten for the rest, the last being for HMnO₄'s pKa with no outer waters, which it puts at −2.0 against the canonical −4.3 (about 50% off)."}], "members": [{"member": "catecholate, as C₆H₆O₂", "note": "[MoO₂(C₆H₅O₂)₂] + C₆H₆O₂ ⇌ [MoO(C₆H₄O₂)(C₆H₅O₂)₂] + H₂O.", "ωB97M-V": -8.7, "PBE0-D3(BJ)": -5.2, "r²SCAN-D4": -3.9}, {"member": "fluoride, as HF", "note": "[MoO₂F₂(H₂O)₂] + HF ⇌ [MoOF₃(OH)(H₂O)] + H₂O. Its record lists a doubt.", "ωB97M-V": -8.0, "PBE0-D3(BJ)": -7.6, "r²SCAN-D4": -7.8}, {"member": "oxalate, as C₂H₂O₄", "note": "[MoO₂(C₂HO₄)₂(H₂O)] + C₂H₂O₄ ⇌ [MoO₂(C₂HO₄)₂(C₂H₂O₄)] + H₂O.", "ωB97M-V": -6.5, "PBE0-D3(BJ)": -6.7, "r²SCAN-D4": -7.2}, {"member": "peroxide, as H₂O₂", "note": "[MoO(O₂)₂(H₂O)₂] + H₂O₂ ⇌ [MoO(H₂O₂)(O₂)₂(H₂O)] + H₂O.", "ωB97M-V": -2.7, "PBE0-D3(BJ)": -1.9, "r²SCAN-D4": -2.5, "CCSD(T)": -3.1}]}, {"quantity": "log₁₀ K of exchange, with no outer waters", "methods_and_checks": ["Single points in def2-TZVPD and SMD water, with any CCSD(T) in a local approximation (DLPNO) and near its basis limit, on B3LYP-D4's structures and vibrations of the lowest forms that a learned potential proposed, at 25 °C. Each species' form was chosen by ωB97M-V, allowing for outer waters, and so needn't be its lowest without them, or in another method. We found too few measured constants of this sort to check it. As a rough guide, this is the check of our binding constants. Against 553 binding constants that were measured, or follow from measured constants, ωB97M-V's values with no outer waters were 9.3 powers of ten off on average (185% of their mean size), with a mean error of +9.3.", {"for": ["fluoride, as HF", "peroxide, as H₂O₂"], "about": "The local approximation can err more for a metal's oxo ions than for other species. On seven such reactions it was within 0.04 eV of canonical CCSD(T) for four, and off by 1.0, 2.2 and 2.3 powers of ten for the rest, the last being for HMnO₄'s pKa with no outer waters, which it puts at −2.0 against the canonical −4.3 (about 50% off)."}], "members": [{"member": "catecholate, as C₆H₆O₂", "note": "[MoO₂(C₆H₅O₂)₂] + C₆H₆O₂ ⇌ [MoO(C₆H₄O₂)(C₆H₅O₂)₂] + H₂O.", "ωB97M-V": -2.9, "PBE0-D3(BJ)": 0.5, "r²SCAN-D4": 2.5, "LC-ωPBE-D3(BJ)": -3.7}, {"member": "fluoride, as HF", "note": "[MoO₂F₂(H₂O)₂] + HF ⇌ [MoOF₃(OH)(H₂O)] + H₂O. Its record lists a doubt.", "ωB97M-V": -3.0, "PBE0-D3(BJ)": -2.8, "r²SCAN-D4": -0.9, "LC-ωPBE-D3(BJ)": -2.4}, {"member": "oxalate, as C₂H₂O₄", "note": "[MoO₂(C₂HO₄)₂(H₂O)] + C₂H₂O₄ ⇌ [MoO₂(C₂HO₄)₂(C₂H₂O₄)] + H₂O.", "ωB97M-V": -3.6, "PBE0-D3(BJ)": -3.9, "r²SCAN-D4": -4.0, "LC-ωPBE-D3(BJ)": -3.8}, {"member": "peroxide, as H₂O₂", "note": "[MoO(O₂)₂(H₂O)₂] + H₂O₂ ⇌ [MoO(H₂O₂)(O₂)₂(H₂O)] + H₂O.", "ωB97M-V": -3.1, "PBE0-D3(BJ)": -2.5, "r²SCAN-D4": -2.8, "LC-ωPBE-D3(BJ)": -3.0, "CCSD(T)": -3.5}]}, {"quantity": "the product's shortest bond from the centre to that ligand, in Å", "methods_and_checks": ["B3LYP-D4 in C-PCM water, with no outer waters. Each species' form was chosen by ωB97M-V, allowing for outer waters, and so needn't be its lowest without them, or in another method."], "members": [{"member": "catecholate, as C₆H₆O₂", "note": "In [MoO(C₆H₄O₂)(C₆H₅O₂)₂].", "B3LYP-D4": 1.898}, {"member": "fluoride, as HF", "note": "In [MoOF₃(OH)(H₂O)].", "B3LYP-D4": 1.889}, {"member": "oxalate, as C₂H₂O₄", "note": "In [MoO₂(C₂HO₄)₂(C₂H₂O₄)].", "B3LYP-D4": 1.962}, {"member": "peroxide, as H₂O₂", "note": "In [MoO(H₂O₂)(O₂)₂(H₂O)].", "B3LYP-D4": 1.93}]}]}